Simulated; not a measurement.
{"formula": "SrAl2O4", "space_group": "C2", "property": "relaxed structure and formation energy", "method": {"name": "r²SCAN", "program": "dft", "known_error": "On oxides and halides in our tests, it missed measured formation enthalpies by 0.07 eV per atom and volumes by 1% on average. Its competing phases and elements may have used one too. Put on one zero, their energies agreed within 0.13 meV per atom in nine of ten, but about one magnetic run in fifty ended in another state."}, "notes": ["A learned potential took the relaxation's first steps, and DFT finished it. No distortion of lower symmetry was looked for, except any that an order of spins or orbitals brings, so the crystal may be unstable against one.", "The hull is built from a list of measured and predicted phases of these elements, in the same method. Most of those were relaxed by a learned potential and then loosely by DFT, which in a few left the potential's cell as it was.", "A label such as Al1 counts that element's sites, in the structure's order.", "The formation energy is relative to fcc Sr (ferromagnetic in r²SCAN, unlike the real metal; the moments lower that metal by about 8 meV per Sr atom), fcc Al and O₂ molecules.", "The gap in r²SCAN is typically 20 to 30% too narrow, by our tests."], "values": {"formation_energy_eV_per_atom": -3.308, "energy_above_hull_meV_per_atom": 15, "cohesive_energy_eV_per_atom": 6.21, "band_gap_eV": 4.87, "gap_is_direct": false, "least_direct_gap_eV": 5.02, "density_g_per_cm3": 3.54, "volume_Å3_per_atom": 13.78, "magnetic_order": "none", "dimensions_of_bonding": 3, "is_polar": true, "nearest_neighbours_Å": {"Al–O": 1.74, "Sr–O": 2.51}, "neighbours": {"Sr": "7 O at 2.51 to 2.96 Å [1 more O at 3.50 Å]", "Al1 and Al2": "4 O at 1.74 to 1.77 Å [AlO₄ tetrahedron, angles 103 to 118°]", "O1 and O2": "2 Al at 1.75 to 1.77 Å (120 to 133° apart) and 2 Sr at 2.64 to 2.69 Å", "O3 and O4": "2 Al at 1.75 to 1.76 Å (121 to 144° apart) and 2 Sr (1 at 2.55 to 2.56 and 1 at 2.93 to 2.96 Å)", "O5": "2 Al at 1.74 and 1.76 Å (125° apart) and 1 Sr at 2.51 Å"}, "shortest_distances_of_other_pairs_Å": {"Al–Al": 3.06, "Sr–Al": 3.21}, "lowest_mixture_of_other_formulas": [{"formula": "Sr2Al6O11", "space_group": "Pnnm", "share_of_atoms": 0.543, "formation_energy_eV_per_atom": -3.332, "structure_is_from": "the Materials Project"}, {"formula": "Sr3Al4O9", "space_group": "P-1", "share_of_atoms": 0.457, "formation_energy_eV_per_atom": -3.296, "structure_is_by_analogy": true}], "energy_above_that_mixture_meV_per_atom": 8}, "measured": ["Measured on SrAl2O4 (P21): band gap 6.5 eV.", "Measured on SrAl2O4 (α, P21): formation enthalpy -2338.9 kJ/mol (298 K).", "Measured on SrAl2O4 (P21): formation enthalpy -554.98 kcal/mol, or -3.438 eV/atom (298 K).", "Measured on SrAl2O4 (P21): optical gap 6.5 eV (onset of fundamental absorption in VUV spectra).", "Measured on SrAl2O4 (P21): volume 13.71 Å³/atom (diffraction)."], "structure": {"cell": {"a": 8.974, "b": 5.069, "c": 8.502, "beta": 93.64}, "sites": [["Sr", "4c", 0.0126, 0, 0.2413], ["Al", "4c", 0.1659, 0.4799, 0.5529], ["Al", "4c", 0.1671, 0.5339, 0.9437], ["O", "2a", 0, 0.6722, 0], ["O", "2b", 0, 0.3044, 0.5], ["O", "4c", 0.1667, 0.6128, 0.7434], ["O", "4c", 0.1735, 0.1909, 0.9699], ["O", "4c", 0.1867, 0.7507, 0.4295]], "relaxed_in": "r²SCAN", "before_relaxation": {"source": "a calculated one from the Materials Project", "space_group": "C2", "cell": {"a": 8.98, "b": 5.064, "c": 8.502, "beta": 93.58}, "sites": [["Sr", "4c", 0.013, 0, 0.2411], ["Al", "4c", 0.1658, 0.4777, 0.5529], ["Al", "4c", 0.1669, 0.5331, 0.9435], ["O", "2a", 0, 0.6712, 0], ["O", "2b", 0, 0.3025, 0.5], ["O", "4c", 0.1659, 0.6108, 0.7431], ["O", "4c", 0.1736, 0.1901, 0.9709], ["O", "4c", 0.1873, 0.748, 0.4291]]}}, "notes_on_the_results": {"notes": ["Through its 7 O, Sr shares a face with 1 Sr, edges with 3 Al, and corners with 3 Sr and 8 Al. Through its 4 O, Al1 shares an edge with 1 Sr, and corners with 4 Sr and 4 Al (Al–O–Al 120 to 144°). Through its 4 O, Al2 shares edges with 2 Sr, and corners with 4 Sr and 4 Al (Al–O–Al 121 to 144°).", "The crystal lies 15 meV per atom above another structure of this formula, a measured one (COD 2002284) in space group P2_1. That structure has a formation energy of −3.323 eV per atom and 13.7 Å³ per atom, and is listed with 28 atoms in its primitive cell. On its own mesh of k-points, that structure's gap is 4.9 eV in r²SCAN.", "No moments survive from a start with parallel spins.", "The band gap is indirect, from the zone-boundary point k = (0.5, 0.5, 0) to Γ. The least direct gap lies at Γ. Here k is in the reciprocal axes of the conventional cell."]}, "run_times": {"relaxation_and_ground_state": ["The learned potential PET-MAD, first guess at the structure, which DFT may not use (14 atoms): 12 s on 4 vCPUs (AMD EPYC).", "r²SCAN single point, 2 runs (14 atoms): 15 s (48 k-points, spin-polarised) and 19 s (243 k-points) on 4 vCPUs.", "r²SCAN relaxation (14 atoms, 48 k-points, 5 steps): 10 s on 4 vCPUs (AMD EPYC 9R45).", "r²SCAN single point with band energies, 2 runs (14 atoms, 48 k-points): 26 s (bands at 107 k-points) and 39 s (bands at 34 k-points) on 4 vCPUs.", "Together these used 8.1 vCPU-minutes."]}}